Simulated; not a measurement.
{"formula": "Sr2Rh3PdGe4", "space_group": "P-4m2", "property": "optical response and colour of a metal", "method": {"name": "r²SCAN", "program": "dft", "known_error": "In our tests on 21 metals, its reflectance near 633 nm missed the measured one by 4 percentage points in the median, but by 19 to 28 in copper, TiN and AuAl₂, and in an earlier test by 38 in VN."}, "notes": ["The spectrum is that of independent particles, without local fields or spin–orbit coupling. The free electrons' damping isn't calculated, but taken as 0.1 eV. The transitions between bands are smeared by 0.1 eV, and their lifetimes, which would smooth peaks and dips, are left out.", "A reflectance is a flat surface's at normal incidence, and the colour is that of its mirror reflection in daylight. They and ε are means over polarisations. The film is free-standing and has that mean ε, and the sunlight is AM1.5G. The sphere is far smaller than the wavelength, and a value for a range is a mean over photon energy.", "The lowest plasmon is taken as the first energy at which ε₁ rises through zero with an ε₂ under 2, or under 5 if that zero is sharp. The strongest peak of energy loss can lie far higher. Over 8 eV ε₁ often grazes zero, so the plasmon can be many eV wide, and another zero could have counted. Its energy hasn't been tested against measurement."], "values": {"unscreened_plasma_energy_of_free_electrons_eV": 3.87, "least_unscreened_plasma_energy_over_polarisations_eV": 2.17, "polarisation_of_plasmon_and_onset": "across c", "lowest_plasmon_eV": 12.66, "interband_onset_eV": null, "reflectance_percent": {"450 nm": 44, "550 nm": 52, "633 nm": 63, "650 nm": 66}, "permittivity_at_633_nm": {"ε1": -7.6, "ε2": 8.4}, "interband_ε2": {"0.5 eV": 104, "0.75 eV": 60, "1 eV": 38, "1.25 eV": 30, "1.5 eV": 18, "2 eV": 8.2, "3 eV": 7.0, "5 eV": 5.7}, "plasmonic_quality_−ε1/ε2_at_633_nm": 0.91, "colour_CIELAB": {"L*": 78, "a*": 3, "b*": 9, "C*": 10}, "sunlight_absorbed_by_an_opaque_piece_percent": 35, "daylight_through_a_10_nm_film_percent": 42, "width_of_hyperbolic_range_eV": 0.0, "absorption_of_a_small_sphere_in_water_um2_per_um3": {"400 to 700 nm": 30, "700 to 1350 nm": 4.6}, "mean_interband_ε2_from_800_to_2500_nm": 44}, "structure": {"cell": {"a": 4.342, "c": 10.072}, "sites": [["Sr", "2g", 0, 0.5, 0.2528], ["Rh", "1a", 0, 0, 0], ["Rh", "2g", 0, 0.5, 0.6244], ["Pd", "1b", 0.5, 0.5, 0], ["Ge", "1c", 0.5, 0.5, 0.5], ["Ge", "1d", 0, 0, 0.5], ["Ge", "2g", 0, 0.5, 0.8735]], "relaxed_in": "r²SCAN", "starting_structure": "a calculated one from the Alexandria database"}, "ground_state": {"method": "r²SCAN", "program": "dft", "energy_above_hull_meV_per_atom": 97, "magnetic_order": "none"}, "notes_on_the_results": {"notes": ["The free electrons' plasma energy is 3.87 eV (4.5 across c and 2.2 along c). The plasmon is given for light polarised across c, where the crystal conducts best. That polarisation's ε₁ first rises through zero at 3.48 eV, but with an ε₂ of 6.6 that is too damped to count as a plasmon. The lowest zero that is sharp, or has little loss, is the plasmon at 12.66 eV.", "Up to 8 eV, the mean ε₂ of the transitions between bands has a local peak of 6.6 at 5.4 eV. For light polarised across c, the ε₂ of the transitions between bands is already over 1 at 0.3 eV, the lowest energy that is looked at, so no onset is given. A clear window, in which it stays under 1 just above the plasmon, is looked for only where the plasmon lies under 5 eV.", "At 633 nm, by axis, ε is −5.7 + 8.9i across c and −11 + 7.3i along c. Depending on the polarisation, it reflects 58% across c and 75% along c, a contrast of 18 points by the unrounded values.", "The absorption of a small sphere of it in water has no strong, clear peak between 0.5 and 5 eV. The sphere's plasmon needs ε₁ near −3.5 and a small ε₂.", "From 0.3 eV, the lowest energy that is looked at, to 0.71 eV, ε₁ is negative for one polarisation and positive for another, and that is the widest of several such stretches. But to count as hyperbolic it has to be larger in size than ε₂ in both, and no such range is 0.05 eV wide. Within that stretch it comes nearest at 0.30 eV, where ε is −168 + 229i across c and 36 + 155i along c."]}, "run_times": {"this_property": ["r²SCAN single point with independent-particle optics (10 atoms, 294 k-points, 147-point k-mesh for the optics, 163 bands, k·p interpolation between the k-points): 86 s on 4 vCPUs (AMD EPYC)."]}}